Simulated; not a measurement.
{"formula": "Sr3As4", "space_group": "Fdd2", "property": "Seebeck coefficient against doping and temperature", "of": {"carriers": "holes"}, "method": {"name": "Boltzmann equation at a constant relaxation time, on r²SCAN's bands with spin–orbit coupling and without rVV10", "program": "The DFT code and BoltzTraP2 26.3.1", "known_error": "In our tests on 18 doped crystals with gaps under 1 eV in r²SCAN, it missed 76 measured coefficients by 24 μV/K in the median, and nine in ten by under 100. Our checks add no k-points between the lines that a note describes, so a value can occasionally be off by several times what they show, above all where many bands cross near an edge, as in a supercell."}, "notes": ["Each mass is that of one parabolic band with as many holes and the same conductivity or Seebeck coefficient. Those are of the holes alone, and count the undoped crystal's own among them.", "The values without an axis are for grains of all orientations side by side.", "While one sign of carrier conducts, the coefficient depends on how the relaxation time changes with energy, and not on its length. The second set of values has scattering in proportion to the density of states, which in doped crystals missed measurements by more, nearly always falling short, and sometimes had the wrong sign.", "The highest power factor is sought among the dopings of 10¹⁷ to 10²¹ per cm³ that give the coefficient the carriers' own sign, and leave the Fermi level within 0.5 eV of the gap.", "Doping only moves the Fermi level in the static crystal's bands, which is crude at 10²¹ per cm³. Phonon drag and polarons are left out, and whether the crystal can be so doped or so heated isn't calculated."], "caution": "Some of these results are doubtful; see the notes after them.", "values": {"net_doping_per_cm3": [1e+18, 1e+19, 1e+20, 1e+21], "seebeck_coefficient_microvolt_per_K": {"300 K": [624, 426, 232, 60], "600 K": [685, 500, 303, 120], "900 K": [-158, 453, 348, 160]}, "seebeck_coefficient_with_scattering_by_density_of_states_microvolt_per_K": {"300 K": [567, 370, 186, 44], "600 K": [597, 460, 265, 87], "900 K": [-402, 234, 306, 120]}, "seebeck_coefficient_by_axis_microvolt_per_K": {"a": {"300 K": [613, 415, 222, 59], "600 K": [686, 502, 306, 134], "900 K": [-142, 464, 358, 174]}, "b": {"300 K": [615, 416, 220, 42], "600 K": [657, 480, 283, 97], "900 K": [-350, 359, 324, 137]}, "c": {"300 K": [639, 441, 246, 67], "600 K": [696, 506, 308, 117], "900 K": [-46, 479, 347, 155]}}, "conductivity_over_relaxation_time_1e18_per_ohm_m_s": {"300 K": [0.019, 0.19, 1.8, 13], "600 K": [0.014, 0.14, 1.4, 11], "900 K": [0.066, 0.13, 1.1, 9.8]}, "conductivity_over_relaxation_time_by_axis_1e18_per_ohm_m_s": {"a": {"300 K": [0.023, 0.23, 2.1, 13], "600 K": [0.017, 0.16, 1.6, 13], "900 K": [0.077, 0.15, 1.3, 12]}, "b": {"300 K": [0.011, 0.11, 1.0, 6.1], "600 K": [0.0075, 0.073, 0.71, 5.0], "900 K": [0.049, 0.063, 0.52, 4.1]}, "c": {"300 K": [0.023, 0.23, 2.3, 19], "600 K": [0.019, 0.19, 1.9, 16], "900 K": [0.073, 0.17, 1.5, 13]}}, "undoped_seebeck_coefficient_microvolt_per_K": {"600 K": -409, "900 K": -308}, "undoped_seebeck_coefficient_with_scattering_by_density_of_states_microvolt_per_K": {"600 K": -655, "900 K": -443}, "undoped_seebeck_coefficient_by_axis_microvolt_per_K": {"a": {"600 K": -429, "900 K": -292}, "b": {"600 K": -571, "900 K": -448}, "c": {"600 K": -260, "900 K": -219}}, "undoped_conductivity_over_relaxation_time_1e18_per_ohm_m_s": {"600 K": 0.0028, "900 K": 0.075}, "undoped_conductivity_over_relaxation_time_by_axis_1e18_per_ohm_m_s": {"a": {"600 K": 0.0034, "900 K": 0.087}, "b": {"600 K": 0.0022, "900 K": 0.059}, "c": {"600 K": 0.0028, "900 K": 0.078}}, "undoped_carriers_of_each_sign_per_cm3": {"600 K": 4.9e+16, "900 K": 1.6e+18}, "fermi_level_below_the_valence_band_top_eV": {"300 K": [-0.12, -0.06, 0.0, 0.11], "600 K": [-0.31, -0.19, -0.07, 0.09], "900 K": [-0.45, -0.33, -0.15, 0.06]}, "conductivity_mass_in_electron_masses": {"300 K": [1.5, 1.5, 1.5, 2.2], "600 K": [2.0, 2.0, 2.0, 2.5], "900 K": [2.4, 2.4, 2.5, 2.9]}, "seebeck_mass_in_electron_masses": {"300 K": [2.7, 2.7, 2.7, 2.0], "600 K": [2.4, 2.4, 2.4, 2.3], "900 K": [2.3, 2.3, 2.3, 2.2]}, "highest_power_factor_over_relaxation_time_1e10_W_per_m_K2_s": {"300 K": 11, "600 K": 18, "900 K": 25}, "doping_at_that_power_factor_per_cm3": {"300 K": 2e+20, "600 K": 5e+20, "900 K": 8e+20}, "seebeck_coefficient_at_that_power_factor_microvolt_per_K": {"300 K": 172, "600 K": 176, "900 K": 175}, "gap_of_these_bands_eV": 0.83}, "structure": {"cell": {"a": 14.845, "b": 17.854, "c": 5.975}, "sites": [["Sr", "8a", 0, 0, 0], ["Sr", "16b", 0.002, 0.1672, 0.4745], ["As", "16b", 0.0859, 0.3299, 0.4811], ["As", "16b", 0.0859, 0.4978, 0.001]], "relaxed_in": "r²SCAN+rVV10", "starting_structure": "a measured one from the Crystallography Open Database"}, "ground_state": {"method": "r²SCAN+rVV10", "program": "dft", "energy_above_hull_meV_per_atom": 0, "magnetic_order": "none"}, "notes_on_the_results": {"notes": ["The undoped crystal's own electrons and holes change the coefficient by 10 μV/K or more up to 10¹⁸ per cm³ at 600 K and up to 10¹⁹ at 900 K, and the second set's often at heavier doping and lower temperature too. Those values, of which some even have their sign reversed, hang on the gap, and on giving electrons and holes the same relaxation time. r²SCAN usually makes a gap too narrow. HSE06 gives these bands a gap of 1.12 eV.", "The bands have a gap of 0.83 eV, against a gap of 0.85 eV without spin–orbit coupling.", "Within 0.3 eV of their top, the valence bands have maxima at a point near k = (0, 0, 0.44) (2 valleys), at the zone-boundary point k = (0, 1, 0) (one valley, in one spin–orbit branch, 0.22 eV lower), at a point near k = (0.25, 0, 0.47) (4 valleys, in one spin–orbit branch, 0.22 eV lower) and at a point near k = (0, 0, 0.47) (2 valleys, in one spin–orbit branch, 0.23 eV lower). Here k is in the reciprocal axes of the conventional cell. Valleys with a barrier of under 15 meV between them count as one. Where the coupling parts the spins, a valley that is named for a point may lie beside it. Where two bands cross, the interpolation can make the crossing look like a valley.", "The sums count the calculated bands' states within 1.2 eV of the band edges, with BoltzTraP2's limit on the Fermi function's argument (fd._FD_XMAX) set to 60. For the second set, our script finds the mean squared velocity at each energy in bins of 0.005 meV, on up to eight randomly shifted k-meshes.", "BoltzTraP2 interpolated the bands from 784 k-points that symmetry leaves distinct, and misses further points near the edges by about 1 meV. The crystal's lattice planes lie up to 8.9 Å apart, so each k-point near a band edge was put on a line of 16 across the zone, at right angles to those planes. As a check, the sums were repeated with lines of half as many, and with a Fourier series that is smoother from one line to the next, each time with other random shifts. That changes the given tables of Seebeck coefficients and conductivities by 2% or less, with a coefficient's size taken as at least 86 μV/K and at most 500.", "The undoped values hang on the gap, and the coefficient above all on the assumption that electrons and holes have the same relaxation time. At 600 K they hold only for a perfect crystal, since a real one's defects can outnumber so few carriers. At 300 K so few carriers cross the gap that they aren't given.", "The remaining notes are on the crystal's structure and ground state.", "At its size, the gap in r²SCAN+rVV10 is typically 20 to 40% too narrow, by our tests, and can be under half the real one."]}, "run_times": {"this_property": ["r²SCAN single point, 2 runs (14 atoms): 14 s (24 k-points) and 41 s (160 k-points) on 4 vCPUs (AMD EPYC).", "r²SCAN single point with band energies (14 atoms, 81 k-points, bands at 89 k-points): 86 s on 16 vCPUs (Intel Xeon).", "r²SCAN single point with band energies (14 atoms, 81 k-points, bands at 18 k-points): 38 s on 4 vCPUs (AMD EPYC).", "r²SCAN+SOC single point with band energies, 6 runs (14 atoms, 48 k-points): from 66 s (bands at 37 k-points) to 15 min (bands at 178 k-points) on 16 vCPUs, summing to 35 min.", "BoltzTraP2, band interpolation and Boltzmann transport, 3 runs (14 atoms, 22 bands): from 19 s (560 irreducible k-points) to 25 s (784 irreducible k-points) on 4 vCPUs (AMD EPYC), summing to 66 s.", "BoltzTraP2, band interpolation and search for valleys (14 atoms, 22 bands, 256 irreducible k-points): 3 s on 4 vCPUs (AMD EPYC).", "Together these used 9.8 vCPU-hours."]}}